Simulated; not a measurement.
{"material": "amorphous SiO₂/largely crystalline HfO₂ with an oxide layer of 75% Th and 25% Ge", "family": "dipole layers between amorphous silica and largely crystalline hafnia", "design": {"dopant": "Ge", "codopant": "Th", "share": 75}, "added_cations_1e14_per_cm2": {"Ge": 1.81, "Th": 5.44}, "method": "Learned potentials made this structure. NEP89 quenched the two films, and PET-MAD relaxed them, and then, with every mass set to 25 u, melted the middle of the stack at 5000 K, held it at 3200 K for 4.5 ps, cooled it to 1400 K in 9 ps and then to 100 K, and relaxed it. r²SCAN at 500 eV (PAW, Γ point, dipole correction) then relaxed it for up to 12 steps, towards 0.12 eV/Å. Atoms tagged 0 stayed where the potentials put them, and those tagged 2 moved as one body. The undoped stacks' and crystalline oxides' values were calculated beforehand in the DFT code, with the same PAW files. A threshold shift is the vacuum step of a blank, which is the same stack with a layer of HfO₂, less this stack's.", "check_against_measurements": "This method missed its check: for six elements, differences between mean shifts were 0.32 V off, where 0.25 was allowed and predicting no change gives 0.44. That supports a large change's direction, and not its size. The other quantities are unchecked. No measured shift was compared for Ge. No measured shift was compared for Th.", "limits": "There is no silicon channel, gate metal or fixed charge, and the layer was put at the interface by hand. The potentials have no explicit long-range electrostatics. PET-MAD's energies favour large dipoles more than r²SCAN's do, so it probably exaggerates differences between layers. The slab's free faces can set its gap. The melt's height is fixed by an assumed volume for each oxide, which the added thickness mostly repeats.", "note": "This is one small glass. Its step scatters from glass to glass by 0.6 to 1.2 V, depending on the layer, so only the mean of many is a prediction. A state's shares are as the DFT code divides it among the atoms, and another division would give other shares.", "zero_of_the_shifts": "The blank only adds HfO₂ to HfO₂, which should shift nothing, yet its vacuum step lies 0.26 ± 0.05 V from that of the stack with no layer, for an unknown cause. So the zero of these shifts is unsure by about that much, and those from the blank were mostly more negative than the measured ones.", "threshold_shift_of_all_cells_V": {"mean": -0.305, "standard_error": 0.062, "cells": 126, "mean_from_the_stack_with_no_layer": -0.036}, "r2SCAN": {"vacuum_step_hafnia_less_silica_eV": -1.35, "slab_gap_eV": 4.215, "highest_filled_state_shares": {"O": 0.96, "Si": 0.02, "Hf": 0.01, "Ge": 0.0, "Th": 0.01}, "lowest_empty_state_shares": {"O": 0.39, "Si": 0.0, "Hf": 0.61, "Ge": 0.0, "Th": 0.0}, "threshold_shift_V": -0.238, "largest_force_left_eV_per_angstrom": 0.09, "dopants": {"Ge": {"effective_coordination_number": 3.96, "oxygen_bond_angstrom": 1.749, "share_of_its_oxygens_on_Si": 0.5, "share_of_its_oxygens_on_Hf": 0.5}, "Th": {"effective_coordination_number": 5.46, "oxygen_bond_angstrom": 2.336, "share_of_its_oxygens_on_Si": 0.67, "share_of_its_oxygens_on_Hf": 0.33}}, "Si_O_Si_bridges": 34, "oxygens_on_one_Si": 28, "O_O_bonds": 0}, "structure_from_the_learned_potentials": {"cell_angstrom": [10.5, 10.5, 29.0], "elements": "O Si O O Si O O O O O O O Si Si O O Si Si O O Si O O O O O O Si Si O Si Si O Si Si Si O Si O O O Si Si O O O O O Si Si O O Si Si O O O O O O Si O O O O Si O O O O Si O O O O Hf O O Hf O O O O O O O Hf O O O O O O Hf O O O O Hf O O O Hf Hf O O Hf Hf O O O O O O O O Hf O Hf O Hf Hf O Hf O Hf O Hf O Hf Hf O Hf O O Hf O Hf Hf O O Hf O Hf O O Ge O Th O O O O Th O O Th O O O O Th Ge O Th O O Th", "tags": "111010100010011100000100100111111011000101011111000100100001010010110010122222112211112221212122112212111122211111121222122221212111212122211211111111111111111111111111", "positions_angstrom": [[3.354, 2.064, 9.28], [0.992, 5.714, 13.228], [0.164, 4.803, 12.08], [10.174, 3.996, 5.029], [4.073, 0.973, 10.29], [6.128, 1.006, 5.507], [4.746, 4.291, 10.11], [4.032, 7.667, 8.131], [0.287, 7.834, 7.345], [8.171, 8.088, 7.695], [3.539, 1.17, 11.782], [9.475, 1.37, 5.421], [5.433, 10.312, 6.402], [3.477, 3.716, 9.276], [9.526, 8.573, 9.744], [7.267, 9.481, 11.155], [9.619, 8.668, 8.095], [2.504, 10.096, 6.663], [2.319, 4.42, 5.408], [2.261, 8.677, 5.861], [0.765, 8.012, 5.801], [7.168, 7.223, 9.786], [1.303, 0.606, 6.29], [10.314, 9.224, 5.19], [2.473, 7.935, 10.214], [5.412, 8.695, 6.084], [7.575, 3.194, 5.331], [5.407, 4.498, 11.606], [5.471, 6.533, 15.784], [6.788, 3.586, 11.644], [8.194, 8.216, 10.651], [9.121, 0.383, 17.154], [10.008, 4.009, 9.64], [4.936, 7.294, 6.826], [5.414, 0.803, 15.118], [9.626, 10.354, 14.418], [6.409, 2.52, 7.634], [6.594, 1.3, 8.695], [6.242, 6.45, 7.274], [0.73, 0.236, 14.485], [8.523, 5.543, 8.253], [2.361, 8.24, 11.829], [10.264, 0.127, 6.074], [7.952, 1.314, 9.565], [9.126, 0.312, 12.951], [10.171, 6.158, 14.035], [8.394, 7.398, 12.036], [5.566, 4.949, 16.262], [9.132, 2.937, 5.738], [0.816, 5.0, 5.662], [6.099, 10.469, 7.884], [1.618, 9.636, 12.093], [6.217, 2.586, 6.008], [9.75, 4.507, 8.127], [4.619, 9.454, 18.589], [9.269, 3.171, 7.342], [0.504, 5.069, 7.26], [4.152, 6.164, 5.95], [0.719, 6.55, 5.097], [4.216, 9.856, 9.996], [3.755, 4.588, 6.181], [2.188, 4.292, 10.076], [2.544, 9.824, 8.255], [3.454, 4.271, 7.744], [3.86, 8.301, 12.44], [7.463, 6.754, 8.266], [5.632, 1.427, 10.088], [2.495, 2.105, 14.37], [3.888, 0.28, 6.261], [4.923, 3.544, 5.682], [3.347, 8.754, 9.149], [9.679, 10.195, 7.537], [6.104, 5.566, 19.087], [2.821, 2.439, 21.951], [0.095, 2.43, 22.145], [4.225, 7.68, 22.441], [2.853, 0.682, 23.902], [8.105, 0.682, 23.902], [1.785, 0.989, 12.779], [9.318, 7.665, 20.343], [0.089, 5.927, 22.15], [8.099, 4.181, 23.916], [8.763, 6.217, 17.96], [3.114, 4.103, 16.6], [2.46, 8.846, 17.258], [3.722, 4.138, 19.928], [9.472, 4.177, 22.441], [2.849, 4.179, 23.911], [0.414, 0.676, 23.96], [1.615, 6.973, 12.466], [2.812, 5.925, 21.954], [8.268, 3.013, 13.698], [8.062, 5.925, 21.955], [8.069, 6.05, 19.764], [8.072, 2.441, 21.955], [0.096, 9.425, 22.142], [8.344, 9.65, 17.862], [4.065, 7.568, 20.376], [1.563, 2.43, 23.533], [8.102, 7.678, 23.906], [3.99, 0.103, 15.428], [5.66, 7.685, 23.971], [3.628, 3.693, 14.591], [2.858, 9.348, 19.774], [1.57, 7.836, 19.78], [1.177, 6.388, 16.581], [4.225, 4.181, 22.44], [6.814, 2.433, 23.538], [5.342, 9.43, 22.149], [0.139, 10.423, 17.129], [9.358, 0.707, 20.33], [1.464, 2.466, 17.978], [1.11, 4.904, 19.129], [8.816, 4.157, 20.195], [4.074, 0.784, 20.326], [0.41, 7.678, 23.966], [5.505, 0.781, 18.451], [5.665, 0.681, 23.963], [9.477, 7.676, 22.438], [5.658, 4.181, 23.969], [8.368, 9.422, 19.863], [4.231, 0.683, 22.437], [2.85, 7.678, 23.908], [6.809, 5.93, 23.541], [5.346, 2.434, 22.148], [8.113, 2.277, 19.757], [5.338, 5.933, 22.154], [2.418, 6.11, 19.925], [2.819, 9.429, 21.952], [5.386, 7.521, 18.785], [1.147, 4.289, 17.255], [6.412, 2.896, 18.562], [1.562, 9.426, 23.533], [9.288, 8.856, 14.905], [8.071, 9.428, 21.953], [2.659, 2.166, 19.682], [0.408, 4.177, 23.967], [9.482, 0.678, 22.435], [6.812, 9.43, 23.535], [6.898, 0.553, 19.825], [6.059, 7.494, 16.925], [1.558, 5.925, 23.537], [9.901, 4.039, 16.366], [4.83, 4.169, 18.121], [8.77, 1.821, 17.863], [5.338, 2.444, 14.925], [0.742, 3.716, 10.817], [7.959, 5.309, 15.048], [7.894, 3.199, 15.852], [4.388, 4.101, 12.785], [8.832, 0.821, 15.562], [1.795, 0.392, 19.277], [0.74, 2.157, 11.554], [2.083, 0.59, 16.52], [6.134, 0.114, 13.772], [6.931, 7.952, 19.851], [8.21, 5.209, 12.837], [2.024, 4.852, 14.065], [3.577, 6.333, 18.149], [3.868, 6.878, 15.498], [4.002, 2.118, 18.118], [9.355, 6.915, 16.023], [2.705, 7.211, 16.771], [6.032, 5.964, 11.952], [7.548, 1.35, 11.838], [6.228, 7.006, 14.434], [6.233, 0.734, 16.565], [5.936, 8.352, 12.777]]}, "structure_after_r2SCAN": {"cell_angstrom": [10.5, 10.5, 29.0], "elements": "O Si O O Si O O O O O O O Si Si O O Si Si O O Si O O O O O O Si Si O Si Si O Si Si Si O Si O O O Si Si O O O O O Si Si O O Si Si O O O O O O Si O O O O Si O O O O Si O O O O Hf O O Hf O O O O O O O Hf O O O O O O Hf O O O O Hf O O O Hf Hf O O Hf Hf O O O O O O O O Hf O Hf O Hf Hf O Hf O Hf O Hf O Hf Hf O Hf O O Hf O Hf Hf O O Hf O Hf O O Ge O Th O O O O Th O O Th O O O O Th Ge O Th O O Th", "tags": "111010100010011100000100100111111011000101011111000100100001010010110010122222112211112221212122112212111122211111121222122221212111212122211211111111111111111111111111", "positions_angstrom": [[3.427, 1.988, 9.17], [1.107, 5.552, 13.176], [0.227, 4.662, 12.066], [10.174, 3.996, 5.029], [4.09, 0.916, 10.24], [6.128, 1.006, 5.507], [4.858, 4.182, 9.966], [4.032, 7.667, 8.131], [0.287, 7.834, 7.345], [8.171, 8.088, 7.695], [3.446, 1.12, 11.682], [9.475, 1.37, 5.421], [5.433, 10.312, 6.402], [3.53, 3.635, 9.227], [9.606, 8.522, 9.728], [7.4, 9.389, 11.174], [9.619, 8.668, 8.095], [2.504, 10.096, 6.663], [2.319, 4.42, 5.408], [2.261, 8.677, 5.861], [0.765, 8.012, 5.801], [7.179, 7.24, 9.776], [1.303, 0.606, 6.29], [10.314, 9.224, 5.19], [2.494, 7.814, 10.137], [5.412, 8.695, 6.084], [7.575, 3.194, 5.331], [5.552, 4.392, 11.428], [5.83, 6.173, 15.516], [6.996, 3.588, 11.449], [8.298, 8.136, 10.632], [9.355, -0.047, 16.879], [10.054, 4.045, 9.627], [4.936, 7.294, 6.826], [5.567, 0.508, 14.895], [9.8, 10.061, 14.156], [6.409, 2.52, 7.634], [6.594, 1.3, 8.695], [6.242, 6.45, 7.274], [0.912, -0.147, 14.336], [8.523, 5.543, 8.253], [2.376, 8.107, 11.743], [10.264, 0.127, 6.074], [7.979, 1.269, 9.512], [9.478, 0.216, 12.721], [10.335, 5.996, 14.054], [8.531, 7.218, 11.933], [5.781, 4.595, 15.977], [9.132, 2.937, 5.738], [0.816, 5.0, 5.662], [6.099, 10.469, 7.884], [1.603, 9.497, 11.898], [6.217, 2.586, 6.008], [9.75, 4.507, 8.127], [4.942, 9.038, 18.256], [9.269, 3.171, 7.342], [0.504, 5.069, 7.26], [4.152, 6.164, 5.95], [0.719, 6.55, 5.097], [4.241, 9.793, 9.979], [3.755, 4.588, 6.181], [2.29, 4.182, 10.123], [2.544, 9.824, 8.255], [3.454, 4.271, 7.744], [3.858, 8.205, 12.382], [7.463, 6.754, 8.266], [5.659, 1.372, 10.105], [2.516, 1.855, 14.21], [3.888, 0.28, 6.261], [4.923, 3.544, 5.682], [3.335, 8.729, 9.132], [9.679, 10.195, 7.537], [6.398, 5.162, 18.777], [3.095, 2.022, 21.628], [0.369, 2.014, 21.822], [4.499, 7.264, 22.118], [3.127, 0.265, 23.579], [8.379, 0.266, 23.579], [1.676, 0.828, 12.6], [9.599, 7.258, 20.01], [0.363, 5.51, 21.827], [8.373, 3.765, 23.593], [9.185, 5.617, 17.724], [3.336, 3.792, 16.364], [2.734, 8.492, 17.094], [4.04, 3.752, 19.665], [9.746, 3.761, 22.118], [3.123, 3.762, 23.588], [0.688, 0.259, 23.637], [1.653, 6.844, 12.406], [3.087, 5.508, 21.631], [8.315, 2.819, 13.544], [8.336, 5.508, 21.632], [8.347, 5.612, 19.466], [8.346, 2.024, 21.632], [0.37, 9.009, 21.819], [8.559, 9.174, 17.522], [4.358, 7.18, 20.057], [1.837, 2.013, 23.21], [8.376, 7.262, 23.583], [4.174, -0.268, 15.159], [5.935, 7.268, 23.648], [3.759, 3.384, 14.363], [3.108, 8.924, 19.383], [1.848, 7.404, 19.49], [1.438, 6.075, 16.402], [4.499, 3.765, 22.117], [7.088, 2.016, 23.215], [5.616, 9.013, 21.826], [0.346, 9.907, 16.875], [9.628, 0.278, 20.021], [1.74, 2.088, 17.683], [1.42, 4.435, 18.895], [9.092, 3.727, 19.914], [4.361, 0.392, 19.991], [0.685, 7.262, 23.643], [5.739, 0.4, 18.195], [5.939, 0.265, 23.64], [9.751, 7.26, 22.115], [5.932, 3.765, 23.646], [8.643, 9.009, 19.563], [4.505, 0.267, 22.114], [3.124, 7.261, 23.585], [7.083, 5.514, 23.218], [5.62, 2.017, 21.825], [8.362, 1.859, 19.475], [5.612, 5.516, 21.832], [2.712, 5.688, 19.621], [3.094, 9.012, 21.63], [5.696, 7.134, 18.477], [1.375, 3.937, 16.971], [6.708, 2.509, 18.257], [1.836, 9.009, 23.21], [9.339, 8.578, 14.544], [8.346, 9.012, 21.63], [2.912, 1.796, 19.375], [0.682, 3.76, 23.644], [9.756, 0.261, 22.112], [7.086, 9.013, 23.212], [7.17, 0.133, 19.527], [6.567, 7.055, 16.655], [1.832, 5.509, 23.214], [10.274, 3.374, 16.013], [5.083, 3.787, 17.829], [9.043, 1.369, 17.63], [5.389, 2.126, 14.748], [0.79, 3.631, 10.755], [8.258, 5.049, 15.1], [8.171, 2.892, 15.746], [4.622, 3.861, 12.629], [9.037, 0.486, 15.332], [2.055, 0.015, 19.03], [0.659, 2.039, 11.379], [2.271, 0.256, 16.24], [6.324, -0.082, 13.539], [7.221, 7.53, 19.558], [8.276, 5.113, 12.847], [2.218, 4.674, 13.893], [3.891, 5.952, 17.861], [4.248, 6.683, 15.3], [4.266, 1.763, 17.823], [9.483, 6.835, 15.962], [2.99, 6.866, 16.531], [6.019, 5.908, 11.751], [7.692, 1.264, 11.779], [6.563, 6.615, 14.138], [6.437, 0.384, 16.298], [5.955, 8.13, 12.582]]}, "run_times": ["melt and quench of 2 cells with the learned potential PET-MAD, 64 runs (168 atoms): 3,576 to 6,918 s each on 4 vCPUs (AMD EPYC, Intel Xeon).", "r²SCAN relaxation, 127 runs (168 atoms): 183 to 1,219 s each on 16 vCPUs (AMD EPYC, Intel Xeon).", "HSE06 single point, 4 runs (168 atoms): 518 to 1,259 s each on 16 vCPUs (AMD EPYC, Intel Xeon)."]}